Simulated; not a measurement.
{"formula": "VAl3", "space_group": "I4/mmm", "property": "Bader charges", "method": {"name": "r²SCAN, with Bader's analysis of the density", "program": "our DFT code", "known_error": "In our tests on over 100 crystals, our DFT code's and VASP's mean charges of an element differed by 0.01 e in the median, and by about 0.3 e at most, in perchlorates, where our DFT code's match a calculation with all the electrons."}, "notes": ["Sites are numbered by element in the order of the structure's list, and are given only where an element's atoms differ by 0.05 e or more.", "A Bader charge is not an oxidation state: in a salt it's usually smaller, and in an alloy it also counts how the atoms share the space.", "Our own script averages the atoms' charges, and gives any maximum of the density on a bond between two like atoms of a non-metal or metalloid to those atoms.", "Electrons between the atoms, as in an electride, count as an atom's unless the density has a maximum there.", "The remaining notes are on the crystal's structure and ground state.", "A crystal with this formula and space group has been made, but this one began from another, predicted structure, and needn't have the same arrangement of atoms."], "caution": "The crystal's structure or ground state is in some doubt; see the notes after the results.", "values": {"mean_charges_e": {"V": 0.01, "Al": 0.0}, "charges_of_unlike_sites_e": {"Al1": -0.16, "Al2": 0.04, "Al3": 0.1}, "mean_basin_volumes_Å3": {"V": 14.6, "Al": 14.4}}, "structure": {"cell": {"a": 3.788, "c": 16.153}, "sites": [["V", "4e", 0, 0, 0.123], ["Al", "4c", 0, 0.5, 0], ["Al", "4d", 0, 0.5, 0.25], ["Al", "4e", 0, 0, 0.3766]], "relaxed_in": "r²SCAN", "starting_structure": "a calculated one from the Alexandria database"}, "ground_state": {"method": "r²SCAN", "program": "our DFT code", "energy_above_hull_meV_per_atom": 77, "magnetic_order": "none"}, "notes_on_the_results": {"notes": ["The remaining notes are on the crystal's structure and ground state.", "The crystal lies 77 meV per atom above another structure of this formula, one from the Materials Project in space group I4/mmm too but with its atoms arranged differently."]}, "run_times": {"this_property": ["Our DFT code, r²SCAN single point with Bader charges (8 atoms, 784 k-points): 13 s on 4 vCPUs (Intel Xeon)."]}}